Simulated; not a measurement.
{"film": "amorphous In–Ga–Zn oxide (In:Ga:Zn = 1:1:4)", "defect": "an oxygen vacancy", "method": "Plane-wave PAW DFT in VASP 6.6.1, with the potentials In_d, Ga_d_GW, Zn, O and H, at 450 eV, in a periodic amorphous cell of about 72 metal atoms, made self-consistent at the one k-point (¼, ¼, ¼). Each run begins with a rough one in PBEsol, which in a charged cell gives a BRMIX warning, as it starts from neutral atoms. Every run is a single point at a structure that r²SCAN relaxed in our DFT code, in a cell that a learned potential had quenched. A defect's structure is a minimum from a search about one site. It needn't be the lowest there, nor its charge the stable one. The cell has one defect for about 100 O, and a uniform background cancels any charge. Its O are matched to the perfect film's by the least movement, which also names any vacant site, and a distance from the defect is from the nearest of that site and its H. r²SCAN and LAK are meta-GGAs, and HSE06 is a screened hybrid. A shift is a core electron's binding energy, as XPS sees it, less its element's mean in the perfect cell. An initial-state shift has no hole, and is that of the depth of r²SCAN's 1s level, for the metals too. A shift with the hole comes from the cost in total energy of taking an electron from one atom's O 1s, In 3d, Ga 2p or Zn 2p shell and out of the cell, while the valence electrons relax, without spin, and the atoms and the other core electrons are held. That cost less the 1s level's depth is set against its mean over eight O, or two atoms of that metal, drawn at random from the perfect cell, and the difference is added to the initial-state shift. A defect's cell is aligned with the perfect one on the levels of the half of the atoms that lie furthest from the defect. The atoms described are any hydroxyl's O, the nearest metal to any H on metal and, where electrons are trapped, the nearby metal or pair of metals whose spheres gain most s electrons in r²SCAN. Beside an H, those must also match the metals that hold the electrons in our DFT code. If that leaves no O or no metal, the most changed one is added, which is that within 4 Å whose 1s level the defect moves most, up or down. In, Ga and Zn count as bonded to O within 2.65, 2.35 and 2.5 Å, and to H within 2.45, 2.2 and 2.25, and H to O within 1.3.", "film's_making": "The film is modelled by 6 cubic, periodic and stoichiometric cells of 156 atoms, with no surface and no hydrogen of their own. A learned potential cooled each from a melt, at 10 K/ps from 1,900 to 700 K, at no pressure. 2 more of this film's cells were dropped for beginning to crystallise. r²SCAN relaxed the cells to zero pressure, though a cube keeps a shear stress of about 1 GPa, and aged them: it put a vacancy (neutral, and +2) or a proton at each O, or a hydride beside each metal atom, relaxed, undid that and relaxed again, and kept any form that was over 0.04 eV lower with no O–O or metal–metal bond. A wider search can still find lower ones. A sputtered or ALD film isn't made so, and its structure may differ.", "known_errors": "An initial-state shift can have the wrong sign beside a defect: in our first 450 or so defects, r²SCAN's hole added 0.4 to 1.0 eV at a hydroxyl, and took 0.3 to 1.0 eV from a metal with trapped electrons, 0.2 ± 0.1 from a hydride's metal and 0.1 ± 0.2 from an O beside a vacancy. Beside a charged defect that was alone, with no free carriers, the shifts would be roughly 0.2 eV higher for each positive charge and lower for each negative one, which can be 100% of them, and that isn't added. The few drawn atoms leave the zero of the shifts with a hole unsure by about 0.04 eV, or 8% of a shift of 0.5 eV. In five defects' cells, a cutoff of 600 eV or four k-points moved r²SCAN's shifts by at most 0.01 eV, or 2% of their mean size. Between gases, such shifts were within about 5% of those of PySCF with all electrons, though each metal had only two or three gases. No larger cell was tried, and no second code has repeated a film.", "lab_check": "Against hydroxyls' measured O 1s shifts in eight crystalline hydroxides and oxyhydroxides, r²SCAN's were 14% (0.16 eV) off on average, mostly too small, which passes our bar of 25%. LAK's and HSE06's were 12% off. In amorphous InGaZnO₄, ZnGa₂O₄ and ZnAl₂O₄, seven separations of O 1s from a metal's line, less the same in that metal's own oxide, were 92% (0.23 eV) off in r²SCAN, which misses that bar, though the sources themselves scatter by 0.1 to 0.3 eV. The shifts of metal–metal bonds in GaSe and InSe had the right sign and were 33% too small, but are too few for a test. No shift at a vacancy or a hydride was checked.", "series": "XPS shifts: oxygen vacancies in amorphous In–Ga–Zn oxide (In:Ga:Zn = 1:1:4)", "cell": {"name": "cell 1, site 103", "atoms_with_no_defect": "In12 Ga12 Zn48 O84", "side_Å": 12.49, "film's_density_g/cm³": 5.7}, "charge": "+2", "metals_about_the_vacant_site_in_the_perfect_film": "InZn3", "atoms_within_4_Å_of_the_defect_or_described_below,_by_their_numbers_in_this_cell,_xyz_in_Å": "the vacant site: 0.00 0.00 0.00; Zn 69: -1.33 -0.32 -1.97; Zn 36: 0.60 -2.29 -0.56; Zn 29: -1.24 0.39 2.06; O 98: 0.41 0.35 -2.49; In 2: 1.15 2.27 0.18; O 112: 1.38 -1.90 1.28; O 145: 2.68 0.82 0.31; O 101: -0.58 2.59 -0.98; O 129: -1.41 -1.49 1.95; O 103: -1.20 -2.22 -1.43; O 85: 0.49 0.38 2.89; Zn 42: 2.46 0.25 -1.81; O 151: 2.21 -1.78 -1.69; O 142: -2.57 1.53 1.49; Zn 53: 2.89 -0.54 1.69; Ga 19: 0.16 -2.16 2.65; O 95: -3.00 0.68 -1.68; O 73: 0.08 2.94 2.05; Ga 22: 0.44 2.29 -2.78; O 79: 2.08 2.33 -1.88; In 9: -2.70 2.44 -0.49", "about_this_form": ["The film doesn't go back once this defect is undone, so its changes include a lasting rearrangement."], "atoms": [{"line": "O 1s of atom 145", "is": "the most changed O within 4 Å", "neighbours_(and_how_many_O_each_metal_has)": "Zn at 1.95 Å (4 O), In at 2.11 Å (5 O), In at 2.18 Å (5 O), Zn at 2.21 Å (5 O)", "from_the_defect_Å": 2.82, "in_the_perfect_film": "Zn at 1.95 Å (4 O), In at 2.09 Å (5 O), In at 2.15 Å (6 O), Zn at 2.31 Å (5 O)", "moved_from_there_Å": 0.12, "initial-state_shift_in_r²SCAN_eV": 0.61, "of_which_the_change_from_the_perfect_film_eV": 0.52, "shift_with_the_hole_eV": {"r²SCAN": 0.38, "LAK": 0.41, "HSE06": 0.45}}, {"line": "Zn 2p of atom 29", "is": "the most changed metal within 4 Å", "neighbours": "O at 1.85, 1.89 and 1.92 Å; nearest metal Zn at 2.77 Å", "from_the_defect_Å": 2.44, "in_the_perfect_film": "O at 1.91, 1.94, 1.97 and 2.02 Å; nearest metal Zn at 2.85 Å", "moved_from_there_Å": 0.47, "initial-state_shift_in_r²SCAN_eV": 0.89, "of_which_the_change_from_the_perfect_film_eV": 1.24, "shift_with_the_hole_eV": {"r²SCAN": 0.66, "LAK": 0.61, "HSE06": 0.73}}], "other_atoms_within_4_Å": {"columns": "the atom (and its neighbours), its distance from the defect in Å, its initial-state shift in r²SCAN, and the change in that from the perfect film, in eV", "rows": ["Zn 69 (4 O) 2.40 0.50 0.47", "Zn 36 (4 O) 2.43 0.37 0.07", "O 98 (GaZn3) 2.54 0.12 0.35", "In 2 (5 O, was 6 O) 2.55 0.59 0.49", "O 112 (GaZn3) 2.67 0.51 0.23", "O 101 (In3Ga) 2.83 0.42 0.31", "O 129 (InGaZn) 2.83 0.14 0.31", "O 103 (Zn4) 2.90 0.28 0.13", "O 85 (GaZn2) 2.96 0.19 0.49", "Zn 42 (5 O) 3.07 0.31 0.01", "O 151 (GaZn3) 3.31 0.62 -0.02", "O 142 (InZn3) 3.34 0.45 0.29", "Zn 53 (4 O) 3.40 -0.01 0.20", "Ga 19 (4 O) 3.42 0.17 0.07", "O 95 (In2Zn2) 3.51 0.81 0.36", "O 73 (InZn3) 3.59 0.44 0.35", "Ga 22 (5 O) 3.62 0.03 0.07", "O 79 (InGaZn2) 3.65 -0.22 0.06", "In 9 (5 O) 3.67 0.38 0.08"]}, "initial-state_shifts_in_r²SCAN_of_the_cell's_83_O": {"mean_change_from_the_perfect_film_of_the_12_within_4_Å_eV": 0.28, "greatest_eV": {"here": 0.82, "at_the_same_sites_in_the_perfect_film": 0.8}, "number_over_+0.8_eV": {"here": 2, "at_the_same_sites_in_the_perfect_film": 1}}, "rough_addition_to_the_shifts_beside_the_defect_if_it_were_alone,_with_no_background_or_free_carriers,_as_a_point_charge_in_the_film's_calculated_static_permittivity_eV": 0.44, "mean_seconds_for_one_hole_on_16_vCPUs,_with_the_last_two_starting_from_r²SCAN's_orbitals": {"the start in PBEsol": 206, "r²SCAN": 458, "LAK": 462, "HSE06": 2963}, "run_times": ["r²SCAN ground state, with core levels and field gradients, in VASP, 2 runs (155 to 156 atoms): 586 to 739 s each on 16 vCPUs (AMD EPYC).", "single points with a core hole in r²SCAN, then LAK, then HSE06, in VASP, 2 runs (155 atoms): 3,297 to 4,886 s each on 16 vCPUs (AMD EPYC).", "LAK ground state, with core levels and field gradients, in VASP (155 atoms): 525 s on 16 vCPUs (Intel Xeon).", "HSE06 ground state, with core levels and field gradients, in VASP (155 atoms): 3,503 s on 16 vCPUs (Intel Xeon)."]}